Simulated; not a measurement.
{"formula": "Ba4RhI4", "space_group": "C2/m", "property": "Bader charges", "method": {"name": "r²SCAN+rVV10, with Bader's analysis of the density", "program": "our DFT code", "known_error": "In our tests on over 100 crystals, our DFT code's and VASP's mean charges of an element differed by 0.01 e in the median, and by about 0.3 e at most, in perchlorates, where our DFT code's match a calculation with all the electrons."}, "notes": ["A Bader charge is not an oxidation state: in a salt it's usually smaller, and in an alloy it also counts how the atoms share the space.", "Our own script averages the atoms' charges, and gives any maximum of the density on a bond between two like atoms of a non-metal or metalloid to those atoms.", "Electrons between the atoms, as in an electride, count as an atom's unless the density has a maximum there.", "The values leave out spin–orbit coupling."], "structure": {"cell": {"a": 16.829, "b": 4.684, "c": 11.629, "beta": 120.82}, "sites": [["Ba", "4i", 0.1702, 0, 0.2629], ["Ba", "4i", 0.4201, 0, 0.1006], ["Rh", "2a", 0, 0, 0], ["I", "4i", 0.2015, 0, 0.8017], ["I", "4i", 0.3909, 0, 0.5733]], "relaxed_in": "r²SCAN+rVV10", "starting_structure": "a calculated one from the Alexandria database"}, "values": {"mean_charges_e": {"Ba": 1.27, "Rh": -1.91, "I": -0.79}, "mean_basin_volumes_Å3": {"Ba": 30.3, "Rh": 43.4, "I": 55.6}}, "ground_state": {"method": "r²SCAN+rVV10", "program": "our DFT code", "energy_above_hull_meV_per_atom": 15, "magnetic_order": "none"}, "run_times": {"this_property": ["Our DFT code, r²SCAN+rVV10 single point with Bader charges (9 atoms, 240 k-points): 26 s on 16 vCPUs (Intel Xeon)."]}}